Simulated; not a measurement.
{"formula": "C12H19BiCl2N2", "space_group": "P-1", "property": "electric field gradients and quadrupole couplings", "method": {"name": "r²SCAN+rVV10", "program": "dft", "known_error": "In our tests on 74 crystals, 83 quadrupole couplings of various elements lay typically 10% from the measured ones, and within 25% four times in five, though small ones can be far off."}, "notes": ["The gradients are for atoms at rest. Vzz is the tensor's principal value of largest size. A coupling is the size of eQVzz/h, for the isotope's tabulated quadrupole moment Q (Stone, IAEA, INDC(NDS)-0833, 2021, and for Bi arXiv:2503.19488). A site's number counts its element's sites in the structure's order. The gradients are calculated with harder PAW data than usual, which can change the gradients at elements other than Bi by about a tenth.", "Spin–orbit coupling is left out, which can move the gradients at and beside Bi. In our tests it moved some heavy elements' by next to nothing, and Bi's in Bi₂Se₃ by over half.", "Our tests had no ²H, and no ¹⁴N in a molecule. Where water or a CH₃, NH₃ or NH₄ group turns, a measured coupling is an average, and can be far smaller.", "The remaining notes are on the crystal's structure and ground state.", "Without spin–orbit coupling, the gap in r²SCAN+rVV10 of a compound of Pb, Bi or Po can be far wider than the real one, as it is in PbTe and Bi₂Te₃.", "With spin–orbit coupling a gap in r²SCAN+rVV10 is usually too narrow, so it needn't be nearer the real one than the gap without."], "structure": {"cell": {"a": 8.143, "b": 10.122, "c": 10.248, "alpha": 66.32, "beta": 75.54, "gamma": 82.54}, "sites": [["N", "2i", 0.2095, 0.2253, 0.4335], ["N", "2i", 0.2822, 0.3389, 0.8356], ["H", "2i", 0.0069, 0.1466, 0.393], ["H", "2i", 0.032, 0.8396, 0.4331], ["H", "2i", 0.0327, 0.6819, 0.5922], ["H", "2i", 0.0614, 0.2295, 0.961], ["H", "2i", 0.0717, 0.4732, 0.8706], ["H", "2i", 0.2156, 0.441, 0.987], ["H", "2i", 0.2125, 0.9072, 0.0808], ["H", "2i", 0.2261, 0.3969, 0.2306], ["H", "2i", 0.2425, 0.7274, 0.9711], ["H", "2i", 0.2396, 0.1644, 0.0415], ["H", "2i", 0.2534, 0.0041, 0.4649], ["H", "2i", 0.2726, 0.8051, 0.7026], ["H", "2i", 0.2804, 0.2234, 0.2212], ["H", "2i", 0.2708, 0.5581, 0.7993], ["H", "2i", 0.4233, 0.3084, 0.2668], ["H", "2i", 0.4283, 0.0971, 0.4543], ["H", "2i", 0.4734, 0.577, 0.2475], ["H", "2i", 0.4848, 0.3074, 0.9415], ["H", "2i", 0.4785, 0.7655, 0.1957], ["C", "2i", 0.027, 0.2114, 0.4514], ["C", "2i", 0.1974, 0.2037, 0.938], ["C", "2i", 0.2052, 0.4603, 0.876], ["C", "2i", 0.2273, 0.943, 0.9635], ["C", "2i", 0.2262, 0.0896, 0.8751], ["C", "2i", 0.2435, 0.8412, 0.9011], ["C", "2i", 0.243, 0.1325, 0.7254], ["C", "2i", 0.2589, 0.8843, 0.7515], ["C", "2i", 0.2603, 0.031, 0.6628], ["C", "2i", 0.2897, 0.2928, 0.2782], ["C", "2i", 0.2921, 0.0829, 0.4993], ["C", "2i", 0.4648, 0.325, 0.8336], ["Bi", "2i", 0.2464, 0.3678, 0.5828], ["Cl", "2i", 0.0878, 0.6201, 0.2935], ["Cl", "2i", 0.4186, 0.683, 0.5144]], "relaxed_in": "r²SCAN+rVV10", "starting_structure": "a measured one from the Crystallography Open Database"}, "values": {"sites": {"N1": {"Vzz_1e21_V_per_m2": -7.55, "asymmetry": 0.01, "isotope": "14N", "quadrupole_coupling_size_MHz": 3.73, "highest_NQR_line_MHz": 2.81}, "N2": {"Vzz_1e21_V_per_m2": -7.54, "asymmetry": 0.03, "isotope": "14N", "quadrupole_coupling_size_MHz": 3.73, "highest_NQR_line_MHz": 2.82}, "H1": {"Vzz_1e21_V_per_m2": 2.58, "asymmetry": 0.07, "isotope": "2H", "quadrupole_coupling_size_MHz": 0.178, "highest_NQR_line_MHz": 0.137}, "H2": {"Vzz_1e21_V_per_m2": 2.68, "asymmetry": 0.07, "isotope": "2H", "quadrupole_coupling_size_MHz": 0.185, "highest_NQR_line_MHz": 0.142}, "H3": {"Vzz_1e21_V_per_m2": 2.69, "asymmetry": 0.06, "isotope": "2H", "quadrupole_coupling_size_MHz": 0.186, "highest_NQR_line_MHz": 0.142}, "H4": {"Vzz_1e21_V_per_m2": 2.58, "asymmetry": 0.07, "isotope": "2H", "quadrupole_coupling_size_MHz": 0.178, "highest_NQR_line_MHz": 0.137}, "H5": {"Vzz_1e21_V_per_m2": 2.66, "asymmetry": 0.06, "isotope": "2H", "quadrupole_coupling_size_MHz": 0.184, "highest_NQR_line_MHz": 0.14}, "H6": {"Vzz_1e21_V_per_m2": 2.61, "asymmetry": 0.07, "isotope": "2H", "quadrupole_coupling_size_MHz": 0.18, "highest_NQR_line_MHz": 0.139}, "H7": {"Vzz_1e21_V_per_m2": 2.76, "asymmetry": 0.06, "isotope": "2H", "quadrupole_coupling_size_MHz": 0.191, "highest_NQR_line_MHz": 0.146}, "H8": {"Vzz_1e21_V_per_m2": 2.62, "asymmetry": 0.07, "isotope": "2H", "quadrupole_coupling_size_MHz": 0.181, "highest_NQR_line_MHz": 0.139}, "H9": {"Vzz_1e21_V_per_m2": 2.79, "asymmetry": 0.05, "isotope": "2H", "quadrupole_coupling_size_MHz": 0.193, "highest_NQR_line_MHz": 0.147}, "H10": {"Vzz_1e21_V_per_m2": 2.58, "asymmetry": 0.07, "isotope": "2H", "quadrupole_coupling_size_MHz": 0.178, "highest_NQR_line_MHz": 0.137}, "H11": {"Vzz_1e21_V_per_m2": 2.53, "asymmetry": 0.07, "isotope": "2H", "quadrupole_coupling_size_MHz": 0.175, "highest_NQR_line_MHz": 0.134}, "H12": {"Vzz_1e21_V_per_m2": 2.72, "asymmetry": 0.07, "isotope": "2H", "quadrupole_coupling_size_MHz": 0.188, "highest_NQR_line_MHz": 0.144}, "H13": {"Vzz_1e21_V_per_m2": 2.61, "asymmetry": 0.08, "isotope": "2H", "quadrupole_coupling_size_MHz": 0.18, "highest_NQR_line_MHz": 0.139}, "H14": {"Vzz_1e21_V_per_m2": 2.65, "asymmetry": 0.06, "isotope": "2H", "quadrupole_coupling_size_MHz": 0.183, "highest_NQR_line_MHz": 0.14}, "H15": {"Vzz_1e21_V_per_m2": 2.66, "asymmetry": 0.07, "isotope": "2H", "quadrupole_coupling_size_MHz": 0.184, "highest_NQR_line_MHz": 0.141}, "H16": {"Vzz_1e21_V_per_m2": 2.58, "asymmetry": 0.09, "isotope": "2H", "quadrupole_coupling_size_MHz": 0.179, "highest_NQR_line_MHz": 0.138}, "H17": {"Vzz_1e21_V_per_m2": 2.7, "asymmetry": 0.06, "isotope": "2H", "quadrupole_coupling_size_MHz": 0.186, "highest_NQR_line_MHz": 0.143}, "H18": {"Vzz_1e21_V_per_m2": 2.6, "asymmetry": 0.07, "isotope": "2H", "quadrupole_coupling_size_MHz": 0.18, "highest_NQR_line_MHz": 0.138}, "H19": {"Vzz_1e21_V_per_m2": 2.68, "asymmetry": 0.07, "isotope": "2H", "quadrupole_coupling_size_MHz": 0.185, "highest_NQR_line_MHz": 0.143}, "C1": {"Vzz_1e21_V_per_m2": 3.02, "asymmetry": 0.14}, "C2": {"Vzz_1e21_V_per_m2": 2.78, "asymmetry": 0.37}, "C3": {"Vzz_1e21_V_per_m2": 2.93, "asymmetry": 0.22}, "C4": {"Vzz_1e21_V_per_m2": 3.39, "asymmetry": 0.13}, "C5": {"Vzz_1e21_V_per_m2": 3.34, "asymmetry": 0.4}, "C6": {"Vzz_1e21_V_per_m2": 3.59, "asymmetry": 0.16}, "C7": {"Vzz_1e21_V_per_m2": 3.42, "asymmetry": 0.11}, "C8": {"Vzz_1e21_V_per_m2": 3.35, "asymmetry": 0.12}, "C9": {"Vzz_1e21_V_per_m2": 3.31, "asymmetry": 0.4}, "C10": {"Vzz_1e21_V_per_m2": 2.94, "asymmetry": 0.24}, "C11": {"Vzz_1e21_V_per_m2": 2.79, "asymmetry": 0.3}, "C12": {"Vzz_1e21_V_per_m2": 3.09, "asymmetry": 0.15}, "Bi": {"Vzz_1e21_V_per_m2": -131, "asymmetry": 0.08, "Vzz_axis": "towards a neighbouring C", "isotope": "209Bi", "quadrupole_coupling_size_MHz": 1341, "highest_NQR_line_MHz": 223}, "Cl1": {"Vzz_1e21_V_per_m2": 9.03, "asymmetry": 0.1, "isotope": "35Cl", "quadrupole_coupling_size_MHz": 17.8, "highest_NQR_line_MHz": 8.93}, "Cl2": {"Vzz_1e21_V_per_m2": 8.89, "asymmetry": 0.06, "isotope": "35Cl", "quadrupole_coupling_size_MHz": 17.6, "highest_NQR_line_MHz": 8.78}}}, "ground_state": {"method": "r²SCAN+rVV10", "program": "dft", "energy_above_hull_meV_per_atom": 164, "magnetic_order": "none"}, "notes_on_the_results": {"notes": ["By Löwdin's projections, Bi's p orbital along the axis of Vzz holds 0.91 electrons, and the two across it 0.57 each on average. These counts move charge from anions to cations, so they compare only between sites with like neighbours, and to about 0.03 electron. In our tests such counts followed large changes of a gradient, but not always those of about 10%."]}, "run_times": {"this_property": ["r²SCAN+rVV10 single point with electric field gradients (72 atoms, 60 k-points, 800 eV cutoff): 2.0 min on 16 vCPUs (Intel Xeon).", "r²SCAN+rVV10 single point (72 atoms, 60 k-points): 30 s on 16 vCPUs (AMD EPYC).", "Together these used 40 vCPU-minutes."]}}